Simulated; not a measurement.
{"formula": "UAl3C3", "space_group": "P6_3/mmc", "property": "altermagnetism and spin splitting", "method": {"name": "r²SCAN", "program": "dft", "known_error": "Its classing of a given order agreed with a second analysis for all 137 antiferromagnets in our tests, and r²SCAN overstated the largest splitting by 40% in the one metal that we set against photoemission (Yang et al., arXiv:2405.12575)."}, "notes": ["A mean splitting is over a k-mesh with points where symmetry allows no splitting, which in our tests made it typically 5% too low, and can hide most of a small one.", "The remaining notes are on the crystal's structure and ground state.", "A partly filled 5f shell has several states in r²SCAN, and a calculation can end in one that is up to 0.1 eV per atom above the lowest, with another gap and another ranking of the magnetic orders. In our tests, r²SCAN's volumes for metals with moments on uranium ran from 4% too small to 7% too large. In our tests against measurement, r²SCAN bound uranium's carbides too weakly, by 0.05 to 0.3 eV per atom, and most where they have least carbon.", "The moments on uranium are the spins alone, without the orbital moment, which opposes the spin and is usually as large or larger. The real moments on uranium, and their order, may be quite different, and in many such metals they vanish.", "DFT can miss strong correlation in the 5f bands of uranium, so the real states at the Fermi level may be quite different.", "r²SCAN can give a metal moments that are too large, or that the real one lacks, and can choose the wrong order."], "caution": "The crystal's structure or ground state is in some doubt; see the notes after the results.", "values": {"is_altermagnet": true, "largest_spin_moment_within_a_sphere_μB": 1.93, "wave_type": "g", "mean_splitting_in_the_top_1_eV_of_filled_states_eV": 0.002, "mean_splitting_in_the_bottom_1_eV_of_empty_states_eV": 0.002, "largest_splitting_in_those_filled_states_eV": 0.042, "largest_spin_polarisation_of_a_current_percent": 0, "is_clearly_below_other_sorts_of_order": false, "best_other_order_less_best_altermagnet_meV_per_magnetic_atom": 0.0}, "structure": {"cell": {"a": 3.394, "c": 17.573}, "sites": [["U", "2a", 0, 0, 0], ["Al", "2c", "1/3", "2/3", 0.25], ["Al", "4f", "1/3", "2/3", 0.6359], ["C", "2d", "1/3", "2/3", 0.75], ["C", "4f", "1/3", "2/3", 0.0967]], "relaxed_in": "r²SCAN", "starting_structure": "a calculated one from the Materials Project"}, "ground_state": {"method": "r²SCAN", "program": "dft", "energy_above_hull_meV_per_atom": 0, "magnetic_order": "antiferromagnetic", "kind_of_order_is_decided_in_this_method": false}, "notes_on_the_results": {"notes": ["In the calculated order, spins are parallel out to 6.79 Å, and opposed in all of the U–U pairs at 8.79 Å and in none at 8.98 Å. The real crystal's pattern can be another.", "It is an altermagnet, of g-wave type. No translation or inversion takes one spin's atoms to the other's, but a sixfold screw rotation does. So the two spins' bands are split, with a sign that changes across four surfaces through Γ. Of the orders that were searched, the best that isn't an altermagnet lies within 4 meV per U of it, which is too close to rank. The two oppose about the same shares of the near pairs of spins, so a list of orders by those shares may show them as one. An order that alternates from cell to cell is no altermagnet. For each of the 3 distinct ways to double the cell, the one that is most like this order was also run, with no atom moved from this order's own relaxed structure. The lowest of those, which alternates across the (001) planes, lies within 4 meV per U of it, which is too close to rank. The energy that is given for the best other order counts the lowest of the doubled cells too.", "The splittings leave out spin–orbit coupling, and are between each band and the same band of the other spin at its k-point. The largest splitting found in the top 1 eV of the filled states is 0.042 eV, between −1.03 and −0.98 eV from the Fermi level, at a point near k = (0.37, 0.16, 0.25). Bands are paired in order of energy, which understates a splitting where they cross. By its symmetry, a current is unpolarised in every direction. Here k is in the reciprocal axes of the conventional cell.", "The remaining notes are on the crystal's structure and ground state.", "The crystal's relaxation began in space group P6_3mc with 14 atoms in the primitive cell, and ended within 0.03 Å of the higher symmetry of space group P6_3/mmc.", "The magnetic order is undecided, since the lowest states are too close to rank with confidence."]}, "run_times": {"this_property": ["r²SCAN single point, 4 runs (spin-polarised): from 18 s (14 atoms, 288 k-points) to 4.8 min (28 atoms, 144 k-points) on 16 vCPUs (AMD EPYC), summing to 7.0 min."]}}